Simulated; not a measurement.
{"material": "amorphous Ta₅₇Al₄₃ oxide", "nominal_atomic_percent": {"Al": 14.01, "O": 67.43, "Ta": 18.57}, "how_its_cells_were_made": "The learned potential PET-MAD-S 1.6 cooled 6 melts of about 98 atoms (starting temperature 3800 to 4300 K) at 85 to 94 K/ps, with its pressure corrected to DFT's, to 45% of their starting temperature, and then to 300 K in a few ps. VASP, in r²SCAN+rVV10 without spin, then relaxed each glass's atoms and volume at 0 K. Springs kept the hot anions from pairing. So fast a quench leaves more disorder than a real glass has, and the composition may really crystallise or unmix.", "cell": "Number 3 of 6. One cell's values scatter about the glass's.", "atoms_in_the_cell": {"Al": 13, "O": 67, "Ta": 19}, "structure": {"method": "A learned potential's quench, last relaxed in r²SCAN+rVV10 by our DFT code.", "cubic_cell_side_angstrom": 10.863, "positions_angstrom": {"Al": [[8.34, 9.26, 2.6], [10.66, 6.35, 10.19], [6.66, 9.77, 4.71], [6.99, 1.32, 1.44], [5.07, 8.33, 2.61], [8.66, 5.83, 8.4], [1.98, 3.86, 3.94], [8.58, 6.91, 1.13], [7.86, 4.49, 5.45], [0.12, 10.67, 9.53], [0.08, 8.23, 7.85], [4.54, 8.21, 6.26], [6.89, 6.96, 6.56]], "O": [[8.22, 5.75, 6.61], [6.01, 7.85, 10.11], [3.36, 8.99, 9.72], [4.01, 9.09, 3.81], [6.19, 8.36, 5.63], [10.17, 5.96, 1.35], [5.3, 7.15, 7.47], [7.31, 5.73, 1.31], [6.8, 3.06, 5.6], [6.93, 10.02, 9.34], [7.79, 7.62, 8.04], [1.13, 0.63, 2.48], [8.55, 1.79, 0.31], [2.27, 1.16, 7.3], [2.6, 2.92, 2.58], [0.23, 4.21, 3.68], [3.67, 9.54, 6.92], [10.13, 9.86, 2.9], [2.6, 5.53, 3.79], [10.36, 6.61, 8.39], [0.9, 4.98, 10.17], [1.34, 9.71, 4.67], [4.84, 5.05, 10.7], [3.54, 0.71, 1.94], [1.11, 9.71, 8.36], [10.13, 8.78, 6.37], [10.27, 0.78, 5.58], [4.46, 8.76, 1.03], [9.53, 2.06, 3.19], [9.73, 9.33, 8.98], [8.17, 0.14, 2.06], [8.82, 6.69, 10.21], [3.49, 0.8, 4.5], [3.01, 3.09, 0.08], [8.49, 4.95, 3.86], [8.85, 7.45, 2.89], [6.81, 5.27, 8.77], [8.2, 8.63, 0.77], [3.7, 6.93, 5.39], [5.09, 3.99, 2.98], [6.45, 2.99, 0.9], [5.88, 0.23, 0.6], [0.78, 7.82, 10.48], [4.5, 0.25, 9.11], [6.08, 5.63, 5.34], [1.8, 4.76, 6.22], [10.4, 10.51, 0.29], [9.3, 3.45, 5.91], [3.53, 5.95, 8.81], [6.54, 9.13, 3.03], [5.07, 6.53, 2.78], [7.43, 1.9, 8.27], [9.18, 4.16, 9.08], [0.25, 2.22, 0.84], [2.82, 6.32, 0.57], [8.37, 9.75, 4.55], [1.87, 0.5, 10.19], [4.58, 2.46, 7.13], [1.53, 7.52, 6.99], [10.27, 1.32, 8.87], [1.41, 2.56, 5.17], [2.02, 8.96, 1.98], [6.23, 0.25, 5.78], [3.73, 3.53, 4.9], [5.97, 1.47, 2.98], [0.22, 6.82, 4.48], [2.51, 3.61, 8.4]], "Ta": [[5.39, 6.33, 9.19], [2.87, 10.51, 8.28], [10.35, 2.54, 4.76], [2.73, 2.91, 6.73], [1.77, 6.46, 5.56], [2.47, 8.11, 0.37], [10.04, 0.69, 1.75], [2.68, 4.74, 10.04], [6.27, 1.8, 6.77], [2.55, 10.25, 3.37], [9.97, 5.86, 3.25], [5.25, 9.83, 10.35], [10.25, 9.9, 4.94], [4.55, 5.43, 4.24], [5.88, 4.64, 1.33], [4.24, 2.0, 3.29], [8.89, 2.38, 9.42], [2.02, 1.67, 0.88], [8.14, 8.63, 9.62]]}}, "density": {"method": "The volume that VASP's r²SCAN+rVV10 gave after the learned potential's quench.", "known_error": "It was 4% from the measured density (root mean square) in 45 oxide glasses and dense films.", "g_per_cm3": 6.3}, "thermal_conductivity": {"method": "Calculated by the harmonic theory of Allen and Feldman, in r²SCAN+rVV10 without spin, by our plane-wave PAW DFT code. That relaxed the cell's atoms again at its volume, to 0.003 eV/Å, and found its force constants by perturbation theory, at 500 eV and Γ. They were interpolated to 4×4×4 wavevectors, with the long-ranged forces of the Born charges. A mode's diffusivity sums its couplings to the others by the heat flux, and we gave that sum's delta function a Gaussian's standard deviation of 1.3 meV, which is four spacings of the lower half of the modes. The modes have Bose–Einstein statistics, and the structure is frozen at every temperature. Anharmonicity, the long free paths of sound waves, any electrons' heat and a film's interfaces are left out.", "known_error": "It usually reads low, and it failed its check on films. For about 55 bulk oxide glasses at room temperature, it gave a median 0.8 of the measured value, and 0.65 to 1.1 for eight in ten. About a quarter of those were measured as diffusivities, which we multiplied by our own heat capacities. For 19 oxide and nitride films the median was 0.8 too, but that range was 0.5 to 1.6, and it predicted the changes between one laboratory's films no better than assuming none. In–Zn and In–Ga–Zn oxides read 0.45 to 0.75, and no oxide of Hf or Zr could be checked. Other temperatures are nearly unchecked, and the cold values can be much lower still, as Si₃N₄'s was at 100 K.", "at_300_k_w_per_m_k": 0.757, "along_x_y_and_z_at_300_k_w_per_m_k": [0.806, 0.769, 0.697], "by_temperature_w_per_m_k": {"100 K": 0.358, "150 K": 0.505, "200 K": 0.614, "250 K": 0.696, "300 K": 0.757, "400 K": 0.839, "500 K": 0.888, "600 K": 0.919}}, "dielectric_response": {"method": "Perturbation theory in r²SCAN+rVV10 by our DFT code, on a shifted 2×2×2 mesh, with the ions' part from the harmonic modes at Γ. One soft mode can dominate that part in a cell.", "known_error": "These weren't themselves checked against measurements. In 356 oxide cells both constants were a median 2% above those of a method in VASP, whose static constant erred by about 25% against measured oxides. That one was 1.6 to 1.8 times too high for five of nine films with much La or Zr, and only 0.4 to 0.6 of the four highest measured constants, those of Nb₂O₅, SrTa₂O₆, LaLuO₃ and a bismuth borate.", "electronic_dielectric_constant": 3.61, "static_dielectric_constant": 12.0, "mean_born_charges_e": {"Al": 3.33, "O": -2.14, "Ta": 5.27}}, "run_times": ["r²SCAN+rVV10 relaxation, perturbation theory with a field and Allen–Feldman sums in our DFT code (99 atoms): 506 s on 16 vCPUs (AMD EPYC)."]}